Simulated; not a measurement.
{"formula": "NaCaDyF6", "space_group": "P3", "property": "refractive index and optical absorption", "method": {"name": "r²SCAN by independent particles, moved to HSE06's gap, without excitons, local fields, phonons or spin–orbit coupling", "program": "our DFT code", "known_error": "We have no test with 4f electrons held in the core, and in our tests on 54 other crystals with direct gaps over 1.2 eV, it missed the refractive index measured below the gap by 3% on average."}, "notes": ["The 4f electrons of Dy are held in the core, so every transition from or to them is missing, and the real crystal can absorb light below these onsets.", "The onsets rest on HSE06's gap, which is too narrow in such halides, and leave out excitons, which lower a real edge and so take back part of that error. In our tests on five, that gap lay from 1.5 eV under the measured edge of absorption to 0.3 above it.", "The remaining notes are on the crystal's structure and ground state.", "Dy is calculated as trivalent, with its 4f electrons held in the core, so their moment and levels are left out. Its PAW file is pslibrary's, regenerated with an added f projector that was set by agreement with VASP.", "The gap in r²SCAN is usually too narrow, but the 4f levels that are left out, above all Pr's and Tb's, can really lie inside a wide gap, and make the real one narrower still."], "structure": {"cell": {"a": 5.951, "c": 3.536}, "sites": [["Na", "1a", 0, 0, 0], ["Ca", "1b", "1/3", "2/3", 0.2237], ["Dy", "1c", "2/3", "1/3", 0.7119], ["F", "3d", 0.0712, 0.6879, 0.7196], ["F", "3d", 0.3997, 0.0935, 0.2142]], "relaxed_in": "r²SCAN", "starting_structure": "a calculated one, made by putting other elements into a structure from the Materials Project or the Crystallography Open Database and relaxing it with the learned potential PET-OMat"}, "values": {"refractive_index_at_long_wavelengths": 1.5, "electronic_permittivity": 2.25, "refractive_index_at_589_nm": 1.51, "refractive_index_at_589_nm_by_polarisation": {"across c": 1.5, "along c": 1.51}, "birefringence_at_long_wavelengths": 0.01, "birefringence_at_589_nm": 0.01, "abbe_number": 100, "onset_of_direct_absorption_at_1_per_μm_eV": 9.96, "onset_above_band_gap_eV": 0.04, "onset_of_direct_absorption_at_10_per_μm_eV": 10.51, "direct_absorption_at_589_nm_per_μm": 0, "efficiency_of_an_ideal_solar_cell_0.5_μm_thick_by_direct_absorption_percent": 0.0}, "ground_state": {"method": "r²SCAN", "program": "our DFT code", "energy_above_hull_meV_per_atom": 0, "magnetic_order_without_4f_moments": "none"}, "notes_on_the_results": {"notes": ["Every transition is moved up by 1.35 eV, which makes the least direct gap 9.92 eV, as in HSE06. That is also its band gap.", "The transition across r²SCAN's least direct gap, at Γ, is allowed: its Kane energy 2|p|²/m is 2.53 eV, as a mean over polarisations (0.00 across c and 7.6 along c). Another strong transition lies only 0.07 eV higher, and isn't counted.", "The polarisations' onsets lie close together: their spread, from where one reaches 1 per μm to where all do, is 0.06 eV.", "Up to 17 eV, the mean ε₂, smoothed by 0.1 eV, has a peak of 4.6 at 12.9 eV."]}, "run_times": {"this_property": ["Our DFT code, HSE06 single point with band energies (9 atoms, 48 k-points, bands at 1 k-point): 20 s on 16 vCPUs (Intel Xeon).", "Our DFT code, r²SCAN single point with independent-particle optics (9 atoms, 162 k-points, 78 bands, k·p interpolation between the k-points): 41 s on 4 vCPUs (Intel Xeon).", "Our DFT code, r²SCAN single point with independent-particle optics (9 atoms, 162 k-points, 1 k-point for the optics, 33 empty bands): 24 s on 4 vCPUs (Intel Xeon).", "Together these used 9.7 vCPU-minutes."]}}